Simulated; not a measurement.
{"formula": "CsInP2O7", "space_group": "P2_1/c", "property": "phonon spectrum", "method": {"name": "harmonic phonons by finite displacements in r²SCAN", "program": "The DFT code for the forces and phonopy 4.13 for the interpolation, with our own scripts for the force constants and sums", "known_error": "In our tests of r²SCAN on insulators without moments, the highest optical frequency at Γ, without any longitudinal shift, was typically 1.3% from the measured one (91 crystals) and the entropy at 298 K 1.2% (62), with nine in ten within about 6 and 4%, but one soft polar mode was 30% too low."}, "notes": ["The force constants are from frozen waves at 8 distinct wavevectors, on a superlattice that is at least 15 Å across.", "The LO–TO splitting is from Born charges and ε∞ found by perturbation theory with r²SCAN.", "The optical frequencies at Γ are without the shift of the longitudinal modes.", "The sums over the modes are given whether or not the crystal survives to each temperature, and leave out anharmonicity and thermal expansion.", "An instability between the calculated wavevectors could be missed, as could a weak one to a uniform strain.", "The Debye temperature is that of a Debye spectrum with the same mean frequency, and can lie far from the usual one, which rests on the sound waves.", "The dispersion's lines are in the reciprocal axes of the conventional cell, and run from Γ up to the wave that doubles the primitive cell. A point with * is interpolated, which is least sure for the lowest branches, and can make a real mode imaginary. At ζ = 0 the longitudinal modes have their shift for that direction. Only the lowest and the highest modes are listed, and … stands for the rest.", "Wavevectors q are in the reciprocal axes of the conventional cell.", "The remaining notes are on the crystal's structure and ground state.", "The gap in r²SCAN is typically 20 to 30% too narrow, by our tests."], "values": {"has_imaginary_modes": false, "highest_frequency_cm-1": 1253, "optical_frequencies_at_gamma_cm-1": [32, 44, 48, 52, 54, 54, 59, 62, 67, 69, 71, 73, 79, 86, 86, 88, 89, 94, 98, 103, 111, 114, 117, 131, 138, 141, 143, 149, 150, 155, 157, 164, 164, 166, 170, 174, 178, 179, 183, 187, 191, 191, 206, 212, 219, 233, 234, 235, 246, 252, 254, 261, 271, 302, 302, 315, 315, 316, 317, 332, 338, 339, 341, 342, 353, 381, 385, 388, 395, 415, 417, 420, 420, 460, 460, 461, 465, 479, 480, 494, 499, 530, 530, 533, 534, 560, 562, 564, 566, 570, 572, 574, 576, 620, 620, 622, 623, 737, 744, 747, 749, 901, 904, 913, 916, 1014, 1019, 1022, 1023, 1056, 1057, 1061, 1061, 1068, 1069, 1091, 1092, 1094, 1101, 1112, 1114, 1128, 1159, 1161, 1166, 1178, 1218, 1219, 1237], "highest_longitudinal_frequency_at_gamma_cm-1": 1253, "frequencies_at_zone_boundary_cm-1": {"q = (0, 1/2, 0)": [34, 34, 43, 43, 51, 51, 52, 52, 59, 59, 65, 65, 70, 70, 74, 74, 87, 87, 94, 94, 96, 96, 115, 115, 123, 123, 129, 129, 137, 137, 145, 145, 153, 153, 158, 158, 164, 164, 172, 172, 179, 179, 192, 192, 204, 204, 217, 217, 234, 234, 246, 246, 259, 259, 271, 271, 302, 302, 317, 317, 323, 323, 335, 335, 341, 341, 346, 346, 388, 388, 391, 391, 418, 418, 418, 418, 460, 460, 464, 464, 479, 479, 496, 496, 530, 530, 534, 534, 563, 563, 564, 564, 572, 572, 575, 575, 620, 620, 622, 622, 745, 745, 747, 747, 907, 907, 909, 909, 1018, 1018, 1020, 1020, 1060, 1060, 1068, 1068, 1076, 1076, 1079, 1079, 1103, 1103, 1123, 1123, 1160, 1160, 1170, 1170, 1194, 1194, 1234, 1234], "q = (1/2, 1/2, 0)": [34, 34, 44, 44, 50, 50, 52, 52, 64, 64, 68, 68, 73, 73, 76, 76, 88, 88, 92, 92, 103, 103, 116, 116, 122, 122, 130, 130, 135, 135, 151, 151, 155, 155, 162, 162, 169, 169, 182, 182, 184, 184, 186, 186, 200, 200, 210, 210, 234, 234, 245, 245, 249, 249, 263, 263, 309, 309, 317, 317, 323, 323, 325, 325, 347, 347, 350, 350, 380, 380, 388, 388, 415, 415, 420, 420, 459, 459, 462, 462, 488, 488, 490, 490, 534, 534, 539, 539, 561, 561, 569, 569, 572, 572, 582, 582, 619, 619, 627, 627, 739, 739, 746, 746, 916, 916, 922, 922, 1019, 1019, 1021, 1021, 1061, 1061, 1065, 1065, 1082, 1082, 1091, 1091, 1098, 1098, 1107, 1107, 1139, 1139, 1178, 1178, 1198, 1198, 1233, 1233], "q = (1/2, 0, 0)": [37, 41, 43, 44, 49, 50, 51, 63, 64, 67, 72, 74, 75, 76, 77, 79, 88, 89, 98, 99, 103, 103, 108, 112, 113, 128, 130, 136, 136, 140, 144, 144, 149, 152, 153, 154, 161, 176, 177, 180, 187, 187, 189, 190, 193, 199, 205, 207, 235, 237, 240, 248, 254, 255, 262, 262, 307, 314, 315, 317, 323, 324, 328, 329, 346, 347, 349, 350, 379, 380, 385, 392, 413, 417, 419, 419, 457, 458, 460, 464, 488, 488, 489, 490, 531, 536, 537, 546, 566, 566, 567, 568, 572, 573, 576, 584, 619, 620, 623, 631, 738, 740, 745, 747, 914, 916, 929, 932, 1018, 1019, 1022, 1024, 1058, 1064, 1065, 1065, 1066, 1069, 1085, 1088, 1099, 1104, 1106, 1111, 1142, 1148, 1173, 1178, 1198, 1214, 1224, 1233], "q = (1/2, 0, 1/2)": [38, 38, 46, 46, 47, 47, 62, 62, 64, 64, 72, 72, 82, 82, 91, 91, 99, 99, 103, 103, 108, 108, 117, 117, 124, 124, 130, 130, 131, 131, 139, 139, 143, 143, 165, 165, 174, 174, 177, 177, 181, 181, 182, 182, 189, 189, 191, 191, 234, 234, 246, 246, 257, 257, 263, 263, 313, 313, 316, 316, 329, 329, 339, 339, 340, 340, 349, 349, 379, 379, 385, 385, 416, 416, 420, 420, 458, 458, 462, 462, 478, 478, 496, 496, 533, 533, 546, 546, 566, 566, 570, 570, 573, 573, 579, 579, 617, 617, 624, 624, 739, 739, 747, 747, 905, 905, 944, 944, 1016, 1016, 1023, 1023, 1061, 1061, 1065, 1065, 1068, 1068, 1086, 1086, 1102, 1102, 1112, 1112, 1148, 1148, 1159, 1159, 1201, 1201, 1243, 1243], "q = (0, 0, 1/2)": [39, 39, 41, 41, 49, 49, 58, 58, 63, 63, 68, 68, 74, 74, 79, 79, 87, 87, 90, 90, 101, 101, 105, 105, 116, 116, 128, 128, 142, 142, 148, 148, 154, 154, 167, 167, 171, 171, 177, 177, 184, 184, 189, 189, 192, 192, 207, 207, 235, 235, 250, 250, 253, 253, 269, 269, 309, 309, 312, 312, 322, 322, 334, 334, 342, 342, 349, 349, 383, 383, 388, 388, 417, 417, 422, 422, 458, 458, 464, 464, 488, 488, 490, 490, 530, 530, 535, 535, 564, 564, 569, 569, 571, 571, 577, 577, 618, 618, 622, 622, 740, 740, 750, 750, 906, 906, 914, 914, 1017, 1017, 1022, 1022, 1056, 1056, 1065, 1065, 1068, 1068, 1092, 1092, 1097, 1097, 1111, 1111, 1143, 1143, 1166, 1166, 1222, 1222, 1247, 1247], "q = (0, 1/2, 1/2)": [41, 41, 45, 45, 56, 56, 56, 56, 66, 66, 69, 69, 78, 78, 82, 82, 92, 92, 94, 94, 105, 105, 114, 114, 117, 117, 129, 129, 131, 131, 141, 141, 154, 154, 157, 157, 164, 164, 175, 175, 182, 182, 185, 185, 195, 195, 207, 207, 240, 240, 244, 244, 264, 264, 268, 268, 310, 310, 314, 314, 326, 326, 331, 331, 344, 344, 346, 346, 386, 386, 387, 387, 419, 419, 421, 421, 458, 458, 464, 464, 488, 488, 489, 489, 532, 532, 533, 533, 565, 565, 566, 566, 572, 572, 577, 577, 618, 618, 621, 621, 741, 741, 749, 749, 909, 909, 909, 909, 1018, 1018, 1019, 1019, 1062, 1062, 1066, 1066, 1075, 1075, 1080, 1080, 1101, 1101, 1109, 1109, 1144, 1144, 1166, 1166, 1224, 1224, 1242, 1242], "q = (1/2, 1/2, 1/2)": [45, 45, 46, 46, 52, 52, 61, 61, 62, 62, 66, 66, 81, 81, 83, 83, 93, 93, 95, 95, 111, 111, 113, 113, 123, 123, 134, 134, 142, 142, 143, 143, 151, 151, 164, 164, 172, 172, 176, 176, 179, 179, 186, 186, 192, 192, 193, 193, 236, 236, 246, 246, 257, 257, 259, 259, 314, 314, 315, 315, 325, 325, 337, 337, 343, 343, 350, 350, 380, 380, 385, 385, 416, 416, 421, 421, 460, 460, 461, 461, 478, 478, 496, 496, 536, 536, 542, 542, 566, 566, 568, 568, 574, 574, 579, 579, 617, 617, 624, 624, 740, 740, 747, 747, 906, 906, 934, 934, 1016, 1016, 1023, 1023, 1062, 1062, 1064, 1064, 1081, 1081, 1092, 1092, 1096, 1096, 1113, 1113, 1144, 1144, 1158, 1158, 1202, 1202, 1242, 1242]}, "dispersion_cm-1": {"(ζ, 0, 0)": {"ζ = 0": [0, 0, 0, 32, 44, 48, 52, 54, 54, 59, 62, 67, 69, 73, 73, 79, 86, "…", 1178, 1193, 1219, 1224, 1237], "ζ = 1/4*": [30, 35, 36, 44, 47, 50, 52, 54, 59, 60, 62, 69, 72, 72, 75, "…", 1178, 1195, 1219, 1221, 1235], "ζ = 1/2": [37, 41, 43, 44, 49, 50, 51, 63, 63, 67, 72, 74, 75, 76, 77, "…", 1178, 1198, 1214, 1224, 1233]}, "(0, ζ, 0)": {"ζ = 0": [0, 0, 0, 32, 44, 48, 52, 54, 55, 59, 67, 67, 69, 71, 73, 79, 86, "…", 1176, 1178, 1218, 1219, 1239], "ζ = 1/4*": [18, 27, 32, 39, 48, 49, 53, 54, 55, 61, 62, 68, 69, 72, 73, "…", 1173, 1184, 1207, 1228, 1238], "ζ = 1/2": [34, 34, 43, 43, 51, 51, 52, 52, 59, 59, 65, 65, 70, 70, 74, 74, 87, 87, 94, 94, 96, 96, 115, 115, 123, 123, 129, 129, 137, 137, "…", 1123, 1123, 1160, 1160, 1170, 1170, 1194, 1194, 1234, 1234]}, "(0, 0, ζ)": {"ζ = 0": [0, 0, 0, 32, 44, 49, 52, 54, 54, 59, 62, 67, 69, 72, 73, 79, 86, "…", 1178, 1210, 1219, 1237, 1253], "ζ = 1/4*": [20, 25, 31, 44, 46, 50, 52, 55, 58, 58, 66, 68, 72, 73, 77, 82, "…", 1172, 1216, 1221, 1241, 1251], "ζ = 1/2": [39, 39, 41, 41, 49, 49, 58, 58, 63, 63, 68, 68, 74, 74, 79, 79, 87, 87, 90, 90, 101, 101, 105, 105, 116, 116, 128, 128, 142, 142, "…", 1111, 1111, 1143, 1143, 1166, 1166, 1222, 1222, 1247, 1247]}}, "density_of_states": {"bin_width_cm-1": 100, "percent_of_modes": [16, 19, 7, 12, 9, 9, 3, 3, 0, 3, 10, 6, 3]}, "mean_frequency_cm-1": 463, "mean_frequency_by_element_cm-1": {"Cs": 65, "In": 176, "P": 645, "O": 508}, "debye_temperature_of_the_mean_frequency_K": 887, "widest_gap_cm-1": 151, "branch_groups": [{"branches": 48, "range_cm-1": [0, 219], "kinetic_energy_percent": {"O": 46, "Cs": 25, "In": 19}}, {"branches": 8, "range_cm-1": [232, 286], "kinetic_energy_percent": {"O": 68, "In": 20, "P": 12}}, {"branches": 12, "range_cm-1": [301, 353], "kinetic_energy_percent": {"O": 86}}, {"branches": 4, "range_cm-1": [377, 395], "kinetic_energy_percent": {"O": 87}}, {"branches": 4, "range_cm-1": [413, 423], "kinetic_energy_percent": {"O": 90}}, {"branches": 4, "range_cm-1": [457, 466], "kinetic_energy_percent": {"O": 80, "P": 18}}, {"branches": 4, "range_cm-1": [478, 499], "kinetic_energy_percent": {"O": 71, "P": 28}}, {"branches": 4, "range_cm-1": [529, 551], "kinetic_energy_percent": {"O": 62, "P": 37}}, {"branches": 8, "range_cm-1": [560, 588], "kinetic_energy_percent": {"O": 74, "P": 25}}, {"branches": 4, "range_cm-1": [615, 631], "kinetic_energy_percent": {"O": 76, "P": 23}}, {"branches": 4, "range_cm-1": [737, 750], "kinetic_energy_percent": {"P": 50, "O": 49}}, {"branches": 4, "range_cm-1": [901, 966], "kinetic_energy_percent": {"O": 78, "P": 22}}, {"branches": 4, "range_cm-1": [1014, 1024], "kinetic_energy_percent": {"O": 96}}, {"branches": 20, "range_cm-1": [1056, 1253], "kinetic_energy_percent": {"O": 64, "P": 36}}], "zero_point_energy_meV_per_atom": 86.0, "vibrational_free_energy_meV_per_atom": {"50 K": 86, "100 K": 83, "200 K": 72, "298 K": 54, "600 K": -33, "1000 K": -199}, "vibrational_entropy_J_per_K_mol_atoms": {"50 K": 2.5, "100 K": 6.8, "200 K": 14.4, "298 K": 20.5, "600 K": 34.0, "1000 K": 45.6}, "isochoric_heat_capacity_J_per_K_mol_atoms": {"50 K": 4.2, "100 K": 8.3, "200 K": 13.6, "298 K": 16.8, "600 K": 21.7, "1000 K": 23.6}, "isochoric_specific_heat_at_298_K_J_per_g_K": 0.439, "mean_on_site_force_constant_N_per_m": {"Cs": 40, "In": 282, "P": 1024, "O": 360}, "rms_displacement_along_one_axis_at_298_K_Å": {"Cs": 0.133, "In": 0.075, "P": 0.081, "O": 0.118}, "rms_displacement_along_one_axis_at_0_K_Å": {"Cs": 0.047, "In": 0.034, "P": 0.041, "O": 0.063}, "rms_displacement_by_axis_at_298_K_Å": {"Cs": {"a": 0.129, "b": 0.146, "c": 0.127}, "In": {"a": 0.076, "b": 0.07, "c": 0.079}, "P": {"a": 0.08, "b": 0.082, "c": 0.078}, "O": {"a": 0.113, "b": 0.12, "c": 0.12}}}, "structure": {"cell": {"a": 7.756, "b": 10.424, "c": 8.648, "beta": 104.6}, "sites": [["Cs", "4e", 0.1944, 0.1968, 0.0443], ["In", "4e", 0.2382, 0.6012, 0.2577], ["P", "4e", 0.1327, 0.593, 0.8299], ["P", "4e", 0.4274, 0.6291, 0.6834], ["O", "4e", 0.0021, 0.0028, 0.2303], ["O", "4e", 0.0852, 0.7283, 0.7657], ["O", "4e", 0.1512, 0.5811, 0.006], ["O", "4e", 0.3193, 0.6009, 0.5156], ["O", "4e", 0.3249, 0.5575, 0.8007], ["O", "4e", 0.3861, 0.0724, 0.7741], ["O", "4e", 0.4419, 0.7291, 0.2272]], "relaxed_in": "r²SCAN", "starting_structure": "a measured one from the Crystallography Open Database"}, "ground_state": {"method": "r²SCAN", "program": "dft", "energy_above_hull_meV_per_atom": 0, "magnetic_order": "none"}, "notes_on_the_results": {"notes": ["The zone's boundary is listed only where a wave doubles the cell. The softest mode there has 52% of its kinetic energy on Cs, 23% on O and 15% on In."]}, "run_times": {"this_property": ["r²SCAN single point, 298 runs: from 13 s (44 atoms, 32 k-points) to 1.8 min (88 atoms, 16 k-points) on 16 vCPUs, summing to 4.6 h.", "r²SCAN DFPT permittivity and Born charges with their ground state (44 atoms, 16 k-points, further k-points of its own for the field's response): 98 s on 16 vCPUs (Intel Xeon).", "phonopy, phonon spectrum and thermal properties from given force constants (44 atoms): 33 s on 4 vCPUs (Intel Xeon).", "phonopy, phonon density of states from given force constants (44 atoms): 4 s on 4 vCPUs (Intel Xeon).", "phonopy, phonon dispersion from given force constants (44 atoms): 3 s on 4 vCPUs (Intel Xeon).", "Together these used 75 vCPU-hours."]}}